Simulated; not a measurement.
{"formula": "Ca2MnAl2Si3O12(OH)", "space_group": "P2_1/m", "property": "surface energy and band edges", "of": {"face": "(1 0 -1)", "termination": "half a plane of Al, with O at 0.13 Å beneath it as cut"}, "method": {"name": "r²SCAN+U (U = 1.7 eV on Mn) on a slab, with HSE06 for the band edges that are marked so", "program": "dft", "known_error": "Magnets with a gap are untested, and on ten faces of other crystals ionisation energies were on average 0.8 eV too low in r²SCAN and 0.4 eV off in HSE06, and up to 1.7 and 1.1 too low. No slab in those tests had a U."}, "notes": ["The cut parts groups that share a corner in the crystal, and leaves the bridging O on only one of them. Such a face may bond again in a way that wasn't found, and lie much lower.", "The slab was started in the crystal's magnetic order, and no other was tried at the face.", "The band edges are the crystal's own, and leave out the face's states in the gap.", "The moments are sizes, for each element's outermost atoms, however deep those lie. Each is within a sphere whose radius is about 0.4 of its atom's shortest bond, so a change in that bond at the face changes the value by that alone.", "The cut leaves half of one plane on each side, and a face that ends in a whole plane can have very different values.", "The cut breaks 10.4 Al–O (1.85 to 1.93 Å), 10.4 Ca–O (2.30 Å) and 3.5 Si–O (1.65 Å) bonds per nm², besides 3.5 Ca–O (3.10 Å) contacts, for the two new faces together.", "In the slab's middle, the orbitals that have a U started from the crystal's own filling. Near its faces they went on from a thinner slab's, which had started from that too. The free atoms were slightly shaken. The outer ions' other fillings weren't searched, and one may lie lower.", "The slab is bare and stoichiometric. A learned potential (PET-OMat) chose its cut and starting positions, from which r²SCAN+U relaxed it, with its middle held. A reconstruction may have been missed.", "The remaining notes are on the crystal's structure and ground state.", "In our tests on oxides, the gap in r²SCAN with a U missed measured ones by 0.5 eV on average, and was about as often too wide as too narrow.", "r²SCAN+U can choose the wrong magnetic order, or give one to a crystal that really has none."], "caution": "Some of these results are doubtful; see the notes after them.", "values": {"surface_energy_J_per_m2": 1.54, "ionisation_energy_eV": 6.2, "electron_affinity_eV": 4.22, "ionisation_energy_hse06_eV": 7.08, "electron_affinity_hse06_eV": 3.62, "gap_at_face_eV": 1.54, "filled_surface_states_above_valence_top_eV": 0.34, "empty_surface_states_below_conduction_bottom_eV": 0.11, "tensile_surface_stress_averaged_over_directions_N_per_m": -0.4, "outer_atoms_move_out_from_slab_middle_A": {"Al": -1.45}, "moment_within_spheres_of_topmost_atoms_μB": {"Mn": 3.3}, "their_moment_within_spheres_in_the_crystal_μB": {"Mn": 3.31}}, "structure": {"cell": {"a": 8.834, "b": 5.698, "c": 10.131, "beta": 115.55}, "sites": [["Ca", "2e", 0.2473, 0.25, 0.3482], ["Ca", "2e", 0.4034, 0.25, 0.0713], ["Mn", "2e", 0.2959, 0.25, 0.7219], ["Al", "2a", 0, 0, 0], ["Al", "2c", 0, 0, 0.5], ["H", "2e", 0.0605, 0.25, 0.83], ["Si", "2e", 0.6602, 0.25, 0.4547], ["Si", "2e", 0.6833, 0.25, 0.7734], ["Si", "2e", 0.8138, 0.25, 0.1806], ["O", "2e", 0.0604, 0.25, 0.6322], ["O", "2e", 0.0891, 0.25, 0.934], ["O", "2e", 0.4882, 0.25, 0.3139], ["O", "2e", 0.5295, 0.25, 0.8178], ["O", "2e", 0.6104, 0.25, 0.5941], ["O", "2e", 0.9312, 0.25, 0.0915], ["O", "2e", 0.9554, 0.25, 0.3554], ["O", "4f", 0.2025, 0.5177, 0.1652], ["O", "4f", 0.2295, 0.5102, 0.5316], ["O", "4f", 0.3079, 0.5218, 0.8575]], "relaxed_in": "r²SCAN+U (U = 1.7 eV on Mn)", "starting_structure": "a calculated one from the Materials Project", "slab": {"atoms": 264, "thickness_A": 23.8, "surface_cell": {"a": 10.17, "b": 11.4, "gamma": 90.0}}}, "ground_state": {"method": "r²SCAN+U", "program": "dft", "energy_above_hull_meV_per_atom": 0, "magnetic_order": "antiferromagnetic"}, "notes_on_the_results": {"notes": ["Relaxing forms new Si–O bonds of 1.66 Å in place of severed ones.", "It moves Ca atoms by up to 2.6 Å, so the values are of a face that has rearranged, and may no longer end as it was cut.", "In HSE06 the crystal and the slab may have their open shells in different states, so its band edges are less sure.", "The surface stress isn't converged with thickness: a thinner slab gives 0.1 N/m."]}, "run_times": {"this_property": ["The learned potential PET-OMat, first guess at the structure, which DFT may not use (88 atoms): 20 s on 4 vCPUs (Intel Xeon).", "The learned potential PET-OMat, screening and relaxations of candidate slabs, 6 runs: from 14 s (at most 96 atoms) to 24 min (at most 200 atoms, 4 faces) on 16 vCPUs, summing to 56 min.", "r²SCAN+U relaxation in a fixed cell, 13 runs (spin-polarised): from 2.0 min (88 atoms, 16 k-points, 7 steps) to 16 min (264 atoms, 6 k-points, cell with vacuum, 8 steps) on 16 vCPUs, summing to 95 min.", "r²SCAN+U relaxation in a fixed cell (176 atoms, 16 k-points, spin-polarised, cell with vacuum, 5 steps): 12 min on 32 vCPUs (Intel Xeon).", "r²SCAN+U single point, 19 runs (spin-polarised): from 29 s (88 atoms, 18 k-points) to 21 min (264 atoms, 9 k-points, cell with vacuum) on 16 vCPUs, summing to 1.7 h.", "r²SCAN+U single point with band energies, 5 runs (spin-polarised): from 24 s (88 atoms, 8 k-points, bands at 1 k-point) to 33 min (264 atoms, 9 k-points, bands at 14 k-points, cell with vacuum) on 16 vCPUs (AMD EPYC), summing to 81 min.", "HSE06 single point with band energies (88 atoms, 6 k-points, bands at 3 k-points, spin-polarised): 2.3 min on 32 vCPUs (Intel Xeon).", "HSE06 single point, 4 runs (176 atoms, 4 k-points, spin-polarised, cell with vacuum): 2.8 to 7.6 h each on 32 vCPUs, summing to 22 h.", "Together these used 799 vCPU-hours.", "These runs were for 5 cuts of its faces together."]}}